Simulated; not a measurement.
{"formula": "CoRh2TeO8", "space_group": "Cmmm", "property": "relaxed structure and formation energy", "method": {"name": "r²SCAN+U (U = 2.3 eV on Co)", "program": "dft", "known_error": "On oxides and halides with a U in our tests, it missed measured formation enthalpies by 0.03 eV per atom and volumes by 1% on average. Its competing phases and elements may have used any of our builds. Put on one zero, their energies agreed within 0.13 meV per atom in nine of ten, but about one magnetic run in fifty ended in another state."}, "notes": ["A learned potential took the relaxation's first steps, and DFT finished it. No distortion of lower symmetry was looked for, except any that an order of spins or orbitals brings, so the crystal may be unstable against one.", "The values with spin–orbit coupling rest on a further run, with no atom moved and the spins started along c. All the others leave it out.", "The hull is built from a list of measured and predicted phases of these elements, in the same method. Most of those were relaxed by a learned potential and then loosely by DFT, which in a few left the potential's cell as it was.", "The energies of the metals with a U, and of O₂, F₂ and Cl₂, each have a shift that is fitted to measured formation enthalpies.", "A label such as O1 counts that element's sites, in the structure's order.", "The formation energy is relative to Co's fitted energy, fcc Rh, trigonal Te and O₂'s fitted energy.", "Our list of phases has no other structure of this formula, so none was compared.", "The magnetic orders were compared without spin–orbit coupling, which is strong on Rh, and can change which is lowest.", "r²SCAN+U can choose the wrong magnetic order, or give one to a crystal that really has none."], "caution": "Some of these results are doubtful; see the notes after them.", "values": {"formation_energy_eV_per_atom": -1.101, "energy_above_hull_meV_per_atom": 55, "band_gap_eV": 0.0, "states_at_fermi_level_per_eV_per_atom": 0.05, "unenhanced_sommerfeld_coefficient_mJ_per_K2_per_mol_of_atoms": 0.12, "density_g_per_cm3": 6.73, "volume_Å3_per_atom": 10.7, "magnetic_order": "antiferromagnetic", "kind_of_order_is_decided_in_this_method": true, "net_moment_μB_per_formula_unit": 0.0, "formation_energy_with_spin_orbit_eV_per_atom": -1.098, "band_gap_with_spin_orbit_eV": 0.0, "states_at_fermi_level_with_spin_orbit_per_eV_per_atom": 0.05, "dimensions_of_bonding": 3, "is_polar": false, "nearest_neighbours_Å": {"Te–O": 1.94, "Rh–O": 1.95, "Co–O": 1.98}, "neighbours": {"Co": "6 O (2 at 1.98 and 4 at 2.01 Å) [CoO₆ octahedron, angles 76 to 104°]", "Rh": "6 O (2 at 1.95, 2 at 2.00 and 2 at 2.02 Å) [RhO₆ octahedron, angles 78 to 102°]", "Te": "6 O (4 at 1.94 and 2 at 1.95 Å) [TeO₆ octahedron, angles 79 to 101°]", "O1": "2 Rh at 1.95 Å and 1 Co at 1.98 Å", "O2": "1 Te at 1.95 Å and 2 Rh at 2.02 Å", "O3": "1 Te at 1.94 Å, 1 Rh at 2.00 Å and 1 Co at 2.01 Å"}, "shortest_distances_of_other_pairs_Å": {"Rh–Rh": 3.02, "Co–Rh": 3.55}, "lowest_mixture_of_other_formulas": [{"formula": "RhO2", "space_group": "P4_2/mnm", "share_of_atoms": 0.5, "formation_energy_eV_per_atom": -1.055, "structure_is_from": "the Materials Project"}, {"formula": "CoTeO4", "space_group": "P2_1/c", "share_of_atoms": 0.5, "formation_energy_eV_per_atom": -1.258, "structure_is_from": "the Materials Project"}], "energy_above_that_mixture_meV_per_atom": 55}, "structure": {"cell": {"a": 6.431, "b": 6.476, "c": 6.164}, "sites": [["Co", "2a", 0, 0, 0], ["Rh", "4l", 0, 0.5, 0.245], ["Te", "2d", 0, 0, 0.5], ["O", "4g", 0.3084, 0, 0], ["O", "4h", 0.3029, 0, 0.5], ["O", "8n", 0, 0.1911, 0.2572]], "relaxed_in": "r²SCAN+U (U = 2.3 eV on Co)", "before_relaxation": {"source": "a calculated one from the Alexandria database", "space_group": "Cmmm", "cell": {"a": 6.523, "b": 6.549, "c": 6.242}, "sites": [["Co", "2a", 0, 0, 0], ["Rh", "4l", 0, 0.5, 0.2445], ["Te", "2d", 0, 0, 0.5], ["O", "4g", 0.3066, 0, 0], ["O", "4h", 0.3047, 0, 0.5], ["O", "8n", 0, 0.1907, 0.253]]}}, "notes_on_the_results": {"notes": ["The states at the Fermi level are averaged over about 0.1 eV. Its bands overlap so little that this average may be what gives it most of them, so they and the Sommerfeld coefficient are only rough.", "Through its 6 O, Co shares edges with 2 Te, and corners with 8 Rh. Through its 6 O, Rh shares edges with 2 Rh, and corners with 4 Co and 4 Te. Through its 6 O, Te shares edges with 2 Co, and corners with 8 Rh.", "Occupations of the d shells' natural orbitals, out of 1 for each spin, with U = 2.3 eV on Co: Co, majority 1.00 × 2, 0.99 × 2, 0.98 and minority 0.98, 0.67, 0.21, 0.17, 0.09.", "The electrons with a U may settle in several states, and this is the lowest that a search found in this cell.", "Any gap is under 0.05 eV, as the valence and conduction bands touch or nearly do.", "With spin–orbit coupling any gap is at most 0.02 eV.", "The crystal comes out as a metal with its U, which suits insulators: a U favours moments, and an order of charges or orbitals that would open a gap can be missed."]}, "run_times": {"relaxation_and_ground_state": ["The learned potential PET-OMat, first guess at the structure, which DFT may not use (12 atoms): 7 s on 4 vCPUs (Intel Xeon).", "r²SCAN+U single point, 12 runs: from 9 s (12 atoms, 200 k-points, light settings) to 27 s (12 atoms, 720 k-points) on 4 vCPUs, summing to 3.4 min.", "r²SCAN+U single point, 9 runs (spin-polarised): from 12 s (24 atoms, 5×5×5 k-mesh, light settings) to 28 s (24 atoms, 384 k-points) on 16 vCPUs (AMD EPYC), summing to 3.0 min.", "r²SCAN+U search for the lowest filling of the orbitals, 2 runs (spin-polarised, light settings): 16 s (24 atoms, 16 k-points) and 60 s (12 atoms, 32 k-points) on 4 vCPUs.", "r²SCAN+U relaxation, 3 runs (12 atoms, 300 k-points): from 11 s (7 steps) to 20 s (spin-polarised, 7 steps) on 16 vCPUs (AMD EPYC), summing to 45 s.", "r²SCAN+U single point, 2 runs (12 atoms, 200 k-points, spin-polarised, light settings): 50 to 51 s each on 4 vCPUs (AMD EPYC).", "r²SCAN+U single point, 4 runs (24 atoms, spin-polarised, light settings): from 49 s to 2.8 min (both of those: 120 k-points) on 16 vCPUs (AMD EPYC), summing to 7.3 min.", "r²SCAN+U single point with band energies, 3 runs (24 atoms, 384 k-points, spin-polarised): from 21 s (bands at 12 k-points) to 58 s (bands at 153 k-points) on 16 vCPUs (AMD EPYC), summing to 1.8 min.", "r²SCAN+U single point with density of states (24 atoms, 147 k-points, 1,176-point k-mesh for the density of states, spin-polarised): 40 s on 16 vCPUs (AMD EPYC).", "r²SCAN+U+SOC single point with density of states (24 atoms, 147 k-points, 1,176-point k-mesh for the density of states): 12 min on 16 vCPUs (AMD EPYC).", "r²SCAN+U+SOC single point with band energies (24 atoms, 147 k-points, bands at 10 k-points): 51 s on 16 vCPUs (AMD EPYC).", "Together these used 7.5 vCPU-hours."]}}